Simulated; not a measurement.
{"property": "adsorption energy", "adsorbate": "N2H4", "adsorbate_name": "hydrazine", "adsorbate_formula": "H4N2", "surface": "bare MgO(100)", "series": ["Adsorption of N2H4 on bare oxides, changing the oxide"], "definition": "The energy of the slab with one adsorbate, less those of the relaxed clean slab and the free adsorbate, so that a negative one means binding. It has no zero-point, thermal or spin–orbit term.", "method": "Plane-wave PAW DFT, with a dipole correction and Gaussian smearing of 0.01 eV, extrapolated to none. r²SCAN+rVV10 relaxed the slabs at a cutoff of 570 eV with the Γ point. rev-vdW-DF2, RPBE-D3, HSE06-D3 and ωB97M-V are self-consistent single points on those structures, at 510 eV (570 for ωB97M-V). D3 is the dftd3 library's, with zero damping for RPBE and Becke–Johnson damping for HSE06. The free adsorbate is in a box, at Γ. The DFT code's cutoffs are the middle of a smooth edge, and its single points have its search for lower electronic states. The slab's runs have no spin, and that with the adsorbate was tested for a magnetic state.", "slab": "The slab was cut from the bulk crystal, with 3 planes, of which the lowest is held. Its back is bare and relaxed. Its cell has 48 Mg and 48 O, and one adsorbate on one side, which is 0.71 per nm².", "search": "The learned potential PET-MAD with D3 proposed poses from 80 starts and 48 further moves. DFT took a few steps in 10 trials, and went on to relax 5. The search was for the whole molecule, and didn't look for its reactions, whose products may lie much lower. Starts were put in contact, so a barrier may lie between the gas and a structure here.", "known_errors": "Against 25 measured energies of small molecules on bare MgO, TiO₂ and ZnO, r²SCAN+rVV10 passed our check. It missed them by 0.12 eV on average (20% of their mean), always binding too strongly, and changes between like cases by 0.08 eV (23%). The other methods' errors in the energies were 9% in rev-vdW-DF2, 17% in RPBE-D3, 24% in HSE06-D3 and 19% in ωB97M-V. In 76 adsorptions of molecules on silicon and, less often, its oxide and nitride, mostly weak ones, the mean differences from our values corrected to CCSD(T) were 8% (0.05 eV) for r²SCAN+rVV10, 10% for rev-vdW-DF2, 12% for ωB97M-V, 15% for RPBE-D3 and 17% for HSE06-D3. In 70 random cases, two searches that were at least as thorough as this one differed by over 0.05 eV in five (by up to 1.2 eV, or about 50%), and in a sixth only one of them found a minimum with the molecule whole. So a lower structure is missed in a few per cent or more. In 25 cases, 1.3 to 2 times the area moved the energy by 0.02 eV on average (1%), and 0.19 at most. In 27 cases on nine crystalline faces, a slab half as thick again moved it by 0.01 eV on average (1%) and 0.08 at most, but on rutile TiO₂(110) the thickness moved it by up to 0.3 eV (12%).", "adsorption_energy_eV": {"r²SCAN+rVV10": -0.93, "rev-vdW-DF2": -0.78, "RPBE-D3": -0.87, "HSE06-D3": -0.92, "ωB97M-V": -0.89}, "agreement": "The 5 functionals agree on the sign. They span 0.15 eV, or 16% of r²SCAN+rVV10's value.", "log10_of_the_desorption_rate_per_s": {"about": "Only an estimate, which takes the binding energy for the barrier. Its prefactor of 1e15 per second is assumed, and could be off by two or three powers of ten. Each 0.1 eV of error in the energy is about another, and r²SCAN+rVV10 mostly binds too strongly, so the true rate is probably higher, and may lie outside the range. A reaction may come first.", "150 °C": {"r²SCAN+rVV10": 4, "range_over_the_functionals": [4, 6]}, "300 °C": {"r²SCAN+rVV10": 7, "range_over_the_functionals": [7, 8]}}, "in_r²SCAN+rVV10": {"geometry": {"about": "A bond here is a distance within 0.4 Å of the sum of two covalent radii, or 0.3 Å with H.", "binding": "2 of its N are each bonded to 1 Mg of the surface.", "bonds_to_the_surface": {"adsorbate N (which had bonds to 2 H and 1 N) to surface Mg (which had bonds to 5 O)": {"ang": [2.37, 2.38], "bond_index_ICOBI": [0.11, 0.1]}}, "height_of_its_lowest_N_over_the_outermost_Mg_and_O_ang": 2.3, "its_most_changed_bonds_free_and_adsorbed_ang": {"N–N": [[1.434, 1.44]], "N–H": [[1.011, 1.016], [1.011, 1.016], [1.015, 1.016], [1.015, 1.016]]}, "largest_move_in_the_slab_but_for_H_ang": {"Mg": 0.11}, "shortest_distance_to_its_periodic_images_ang": 9.44}, "parts_of_the_energy_eV": {"straining_the_slab": 0.16, "straining_the_adsorbate": 0.02, "joining_the_two_in_those_shapes": -1.11}, "rVV10's_term_within_the_whole_eV": -0.18, "bader_charges_e": {"net_on_the_adsorbate's_atoms": -0.04, "at_its_closest_bonds_before_and_after": {"adsorbate N (which had bonds to 2 H and 1 N)": [-0.69, -0.77], "surface Mg (which had bonds to 5 O)": [1.74, 1.75]}}, "dipole_of_the_free_adsorbate_debye": 1.91, "shift_of_the_vacuum_level_on_adsorption_eV": -0.69, "vibrations": {"about": "Harmonic and unscaled. The slab is fixed but for atoms bonded to the adsorbate (unless 6.5 or more times as heavy as their partner), so some modes are partly the slab's. The zero-point change is with all of it fixed. The adsorbed list has only modes with over 12% of their kinetic energy on the adsorbate. Modes against the surface are rough, and those under 100 cm⁻¹ aren't listed.", "free_per_cm": [3555, 3549, 3451, 3439, 1686, 1671, 1332, 1302, 1119, 990, 799, 427], "adsorbed_per_cm": [3523, 3521, 3420, 3417, 1621, 1603, 1374, 1294, 1106, 1085, 883, 564, 423, 351, 296, 214, 196, 186, 122], "change_of_zero_point_energy_on_adsorption_eV": 0.08}, "structure": {"about": "In Å, from the slab's nearest atom, with z along the outward normal.", "cell_ang": [[11.866, 0.0, 0.0], [0.0, 11.866, 0.0], [0.0, 0.0, 21.0]], "adsorbate": ["N -1.79 -0.68 2.31", "N -1.28 0.67 2.31", "H -1.62 -1.14 3.20", "H -2.78 -0.60 2.13", "H -0.29 0.59 2.10", "H -1.41 1.12 3.21"], "nearest_atoms_of_the_slab": ["O 0.00 0.00 0.00", "O -3.07 0.01 0.00", "Mg -1.52 -1.48 0.09", "Mg -1.55 1.48 0.09", "Mg 1.44 1.49 -0.05", "Mg -4.52 -1.48 -0.05", "O -0.05 2.97 0.04", "O -3.03 -2.96 0.04", "Mg 1.44 -1.49 -0.04", "Mg -4.51 1.49 -0.04", "O -0.04 -2.97 0.04", "O -3.03 2.98 0.04", "O 2.92 0.00 0.02", "O -6.00 0.00 0.02"]}}, "orbital_levels_from_the_vacuum_eV": {"about": "A thin slab's edges differ from a thick crystal's, and may be those of either face. An empty level within 1.2 eV of the vacuum is left out.", "r²SCAN+rVV10": {"clean_slab_over_the_whole_zone": {"highest_filled": -5.45, "lowest_empty": -1.36}, "free_adsorbate": {"highest_filled": -6.03}, "with_the_adsorbate_on_the_mesh": {"highest_filled": -4.75, "shares_of_those_on_the_adsorbate": [0.0]}}, "HSE06": {"clean_slab_over_the_whole_zone": {"highest_filled": -6.1, "lowest_empty": -1.22}, "free_adsorbate": {"highest_filled": -6.9}, "with_the_adsorbate_on_the_mesh": {"highest_filled": -5.4, "shares_of_those_on_the_adsorbate": [0.0]}}}, "runs_below": "They are those on the slab with its adsorbate, and any that ran out of memory. The references' had like inputs, and are left out with their warnings. The first steps were stopped after six on purpose, which the DFT code can call a failure.", "run_times": ["search for poses with the learned potential PET-MAD-S 1.6.0 and D3 (102 atoms): 1,311 s on 16 vCPUs (AMD EPYC).", "r²SCAN+rVV10 first steps from several poses in the DFT code, 3 runs (102 atoms): 161 to 426 s each on 8 vCPUs (Intel Xeon).", "r²SCAN+rVV10 relaxation, 5 runs (102 atoms): 49 to 143 s each on 8 vCPUs (AMD EPYC, Intel Xeon).", "r²SCAN+rVV10 forces at displaced structures, for vibrations, in the DFT code (102 atoms): 748 s on 8 vCPUs (AMD EPYC).", "r²SCAN+rVV10 single point (102 atoms): 376 s on 8 vCPUs (Intel Xeon).", "rev-vdW-DF2 and RPBE single points (102 atoms): 56 s on 8 vCPUs (Intel Xeon).", "HSE06 single point (102 atoms): 208 s on 8 vCPUs (AMD EPYC).", "ωB97M-V single point (102 atoms): 721 s on 8 vCPUs (AMD EPYC)."]}